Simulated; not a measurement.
{"formula": "Rh2GaAl", "space_group": "Fm-3m", "property": "optical response and colour of a metal", "method": {"name": "r²SCAN", "program": "dft", "known_error": "In our tests on 21 metals, its reflectance near 633 nm missed the measured one by 4 percentage points in the median, but by 19 to 28 in copper, TiN and AuAl₂, and in an earlier test by 38 in VN."}, "notes": ["The spectrum is that of independent particles, without local fields or spin–orbit coupling. The free electrons' damping isn't calculated, but taken as 0.1 eV. The transitions between bands are smeared by 0.1 eV, and their lifetimes, which would smooth peaks and dips, are left out.", "A reflectance is a flat surface's at normal incidence, and the colour is that of its mirror reflection in daylight. They and ε are means over polarisations. The film is free-standing and has that mean ε, and the sunlight is AM1.5G. The sphere is far smaller than the wavelength, and a value for a range is a mean over photon energy. The dip is the lowest clear local minimum from 390 to 750 nm, and its place is only rough.", "The lowest plasmon is taken as the first energy at which ε₁ rises through zero with an ε₂ under 2, or under 5 if that zero is sharp. The strongest peak of energy loss can lie far higher. Over 8 eV ε₁ often grazes zero, so the plasmon can be many eV wide, and another zero could have counted. Its energy hasn't been tested against measurement."], "values": {"unscreened_plasma_energy_of_free_electrons_eV": 5.04, "lowest_plasmon_eV": 19.88, "interband_onset_eV": null, "reflectance_percent": {"450 nm": 45, "550 nm": 41, "633 nm": 45, "650 nm": 46}, "permittivity_at_633_nm": {"ε1": 2.0, "ε2": 14}, "dip_in_reflectance": {"wavelength_nm": 550, "reflectance_percent": 41}, "interband_ε2": {"0.5 eV": 9.7, "0.75 eV": 19, "1 eV": 20, "1.25 eV": 18, "1.5 eV": 17, "2 eV": 13, "3 eV": 12, "5 eV": 4.6}, "colour_CIELAB": {"L*": 71, "a*": 3, "b*": -3, "C*": 4}, "sunlight_absorbed_by_an_opaque_piece_percent": 49, "daylight_through_a_10_nm_film_percent": 33, "absorption_of_a_small_sphere_in_water_um2_per_um3": {"400 to 700 nm": 16, "700 to 1350 nm": 7.6}, "mean_interband_ε2_from_800_to_2500_nm": 17}, "structure": {"cell": {"a": 5.977}, "sites": [["Rh", "8c", 0.25, 0.25, 0.25], ["Ga", "4a", 0, 0, 0], ["Al", "4b", 0.5, 0.5, 0.5]], "relaxed_in": "r²SCAN", "starting_structure": "a calculated one from the Open Quantum Materials Database"}, "ground_state": {"method": "r²SCAN", "program": "dft", "energy_above_hull_meV_per_atom": 2, "magnetic_order": "none"}, "notes_on_the_results": {"notes": ["The mean ε₁ first rises through zero at 1.45 eV, but with an ε₂ of 18 that is too damped to count as a plasmon. The lowest zero that is sharp, or has little loss, is the plasmon at 19.88 eV.", "Up to 8 eV, the mean ε₂ of the transitions between bands has local peaks of 20 at 0.9 eV, 15 at 2.6 eV and 10 at 6.3 eV. It is already over 1 at 0.3 eV, the lowest energy that is looked at, so no onset is given. A clear window, in which it stays under 1 just above the plasmon, is looked for only where the plasmon lies under 5 eV.", "Between 0.5 and 5 eV, a small sphere of it in water absorbs with its most prominent peak at 4.72 eV, where its cross-section for each volume is 60 μm² per μm³ and ε is 0.43 + 5.5i. The sphere's plasmon needs ε₁ near −3.5 and a small ε₂."]}, "run_times": {"this_property": ["r²SCAN single point with independent-particle optics (4 atoms, 10×10×10 k-mesh, 28 empty bands, k·p interpolation between the k-points): 1.7 min on 4 vCPUs (AMD EPYC)."]}}